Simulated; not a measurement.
{"material": "amorphous SiO₂/largely crystalline HfO₂ with an oxide layer of 75% Ge and 25% Th", "family": "dipole layers between amorphous silica and largely crystalline hafnia", "design": {"dopant": "Ge", "codopant": "Th", "share": 25}, "added_cations_1e14_per_cm2": {"Ge": 5.44, "Th": 1.81}, "method": "Learned potentials made this structure. NEP89 quenched the two films, and PET-MAD relaxed them, and then, with every mass set to 25 u, melted the middle of the stack at 5000 K, held it at 3200 K for 4.5 ps, cooled it to 1400 K in 9 ps and then to 100 K, and relaxed it. r²SCAN at 500 eV (PAW, Γ point, dipole correction) then relaxed it for up to 12 steps, towards 0.12 eV/Å. Atoms tagged 0 stayed where the potentials put them, and those tagged 2 moved as one body. The undoped stacks' and crystalline oxides' values were calculated beforehand in the DFT code, with the same PAW files. A threshold shift is the vacuum step of a blank, which is the same stack with a layer of HfO₂, less this stack's.", "check_against_measurements": "This method missed its check: for six elements, differences between mean shifts were 0.32 V off, where 0.25 was allowed and predicting no change gives 0.44. That supports a large change's direction, and not its size. The other quantities are unchecked. No measured shift was compared for Ge. No measured shift was compared for Th.", "limits": "There is no silicon channel, gate metal or fixed charge, and the layer was put at the interface by hand. The potentials have no explicit long-range electrostatics. PET-MAD's energies favour large dipoles more than r²SCAN's do, so it probably exaggerates differences between layers. The slab's free faces can set its gap. The melt's height is fixed by an assumed volume for each oxide, which the added thickness mostly repeats.", "note": "This is one small glass. Its step scatters from glass to glass by 0.6 to 1.2 V, depending on the layer, so only the mean of many is a prediction. A state's shares are as the DFT code divides it among the atoms, and another division would give other shares.", "zero_of_the_shifts": "The blank only adds HfO₂ to HfO₂, which should shift nothing, yet its vacuum step lies 0.26 ± 0.05 V from that of the stack with no layer, for an unknown cause. So the zero of these shifts is unsure by about that much, and those from the blank were mostly more negative than the measured ones. This layer's mean shift is negative from the blank and positive from the stack with no layer, so the calculation doesn't show which way it moves a threshold.", "threshold_shift_of_all_cells_V": {"mean": -0.106, "standard_error": 0.07, "cells": 124, "mean_from_the_stack_with_no_layer": 0.166}, "r2SCAN": {"vacuum_step_hafnia_less_silica_eV": -0.966, "slab_gap_eV": 3.691, "highest_filled_state_shares": {"O": 0.95, "Si": 0.01, "Hf": 0.04, "Ge": 0.0, "Th": 0.01}, "lowest_empty_state_shares": {"O": 0.61, "Si": 0.06, "Hf": 0.05, "Ge": 0.27, "Th": 0.01}, "threshold_shift_V": -0.18, "largest_force_left_eV_per_angstrom": 0.108, "dopants": {"Ge": {"effective_coordination_number": 4.05, "oxygen_bond_angstrom": 1.759, "share_of_its_oxygens_on_Si": 0.5, "share_of_its_oxygens_on_Hf": 0.35}, "Th": {"effective_coordination_number": 5.95, "oxygen_bond_angstrom": 2.375, "share_of_its_oxygens_on_Si": 0.31, "share_of_its_oxygens_on_Hf": 0.77}}, "Si_O_Si_bridges": 40, "oxygens_on_one_Si": 17, "O_O_bonds": 0}, "structure_from_the_learned_potentials": {"cell_angstrom": [10.5, 10.5, 29.0], "elements": "O O O O O O O O O Si O O Si Si O Si Si Si O O O O O O O Si O O O O O Si O O O O O O O O O O Si Si Si O Si O O O Si O O O Si Si O O Si Si Si O Si O Si Si O O Si O Si Si O Hf O O Hf Hf Hf O O Hf Hf O O O O Hf O O O O Hf Hf Hf Hf Hf O O O O Hf Hf O O O Hf O Hf O O O Hf Hf O O Hf O O Hf O Hf O O O Hf Hf O O O O O O Hf O O O O O O O O O O O O Ge O Ge Ge O Ge Th O O O O O Th O O O O Ge O O Ge O", "tags": "011011101101010001010010001001110010000111001101111111010001000001001111211122121221111211221111112221122222122211212222221212211111221222121111111111111111111111111111", "positions_angstrom": [[2.528, 2.356, 7.643], [2.615, 8.163, 10.787], [9.622, 0.92, 9.97], [9.384, 2.866, 5.37], [3.888, 2.106, 9.968], [8.958, 2.911, 11.546], [3.647, 4.257, 16.326], [5.701, 1.542, 8.028], [4.843, 0.302, 15.01], [2.433, 8.707, 9.262], [9.777, 0.232, 5.64], [10.423, 5.18, 12.053], [1.121, 2.605, 8.417], [9.782, 7.374, 14.585], [4.651, 5.591, 5.101], [5.046, 5.304, 8.255], [5.757, 1.38, 6.416], [10.231, 10.0, 9.484], [10.267, 6.33, 7.456], [6.947, 1.629, 14.136], [6.161, 8.542, 7.758], [0.676, 4.146, 8.261], [5.352, 0.417, 12.403], [8.3, 8.687, 6.089], [2.06, 7.514, 8.241], [2.782, 2.344, 6.025], [2.7, 0.321, 11.504], [6.246, 7.569, 5.315], [6.214, 5.723, 7.223], [10.056, 9.019, 10.806], [1.328, 9.898, 9.14], [9.078, 4.549, 11.323], [2.756, 3.814, 5.337], [6.211, 10.37, 5.941], [6.344, 1.683, 10.37], [10.495, 1.789, 7.576], [9.468, 9.701, 8.095], [2.093, 6.323, 5.932], [4.251, 1.66, 5.803], [3.894, 9.211, 8.8], [1.343, 2.172, 9.95], [5.964, 9.33, 10.298], [6.706, 8.83, 6.261], [8.045, 3.649, 5.957], [6.323, 0.227, 11.109], [8.737, 2.756, 18.165], [3.29, 5.213, 5.919], [5.932, 6.75, 14.283], [10.099, 0.522, 12.537], [4.974, 6.74, 9.194], [2.618, 1.8, 10.886], [5.492, 4.007, 9.14], [4.544, 2.608, 13.87], [1.247, 9.045, 13.0], [1.117, 7.121, 6.97], [9.095, 1.272, 11.462], [1.428, 1.684, 5.376], [7.371, 4.934, 5.129], [9.78, 4.975, 8.222], [5.402, 1.204, 13.818], [6.162, 5.963, 5.618], [6.855, 2.518, 5.98], [9.676, 9.382, 6.524], [8.59, 4.231, 7.397], [10.389, 1.69, 5.944], [5.274, 8.389, 9.074], [3.717, 4.89, 7.45], [0.492, 8.458, 6.279], [3.128, 8.838, 18.162], [9.209, 5.023, 9.771], [5.327, 2.395, 9.338], [10.289, 9.383, 12.398], [3.526, 9.086, 23.899], [5.298, 5.294, 15.953], [8.483, 10.373, 18.143], [0.104, 0.979, 16.306], [1.777, 2.686, 23.469], [1.777, 7.935, 23.467], [10.46, 4.026, 18.506], [7.029, 6.645, 23.836], [4.754, 8.321, 18.593], [3.526, 5.271, 22.369], [5.277, 7.934, 23.468], [0.679, 3.987, 16.452], [0.016, 5.419, 20.246], [7.186, 7.843, 19.347], [6.937, 5.392, 20.205], [0.03, 0.021, 22.368], [9.007, 3.109, 15.408], [2.642, 8.498, 19.743], [0.025, 3.836, 23.893], [5.276, 9.401, 22.079], [1.69, 1.246, 19.768], [5.433, 1.505, 19.856], [5.326, 6.642, 19.64], [2.174, 5.684, 16.368], [7.017, 3.925, 18.546], [5.823, 5.667, 17.835], [0.028, 6.647, 23.835], [3.528, 1.396, 23.841], [1.778, 4.15, 22.077], [6.636, 9.412, 18.136], [4.768, 8.645, 15.211], [8.779, 9.405, 22.075], [1.779, 1.423, 21.887], [8.78, 6.676, 21.881], [8.777, 2.684, 23.462], [0.028, 9.088, 23.893], [8.764, 1.371, 19.686], [7.024, 3.834, 23.888], [5.274, 1.422, 21.881], [7.028, 1.395, 23.832], [8.783, 6.656, 19.742], [1.694, 6.776, 19.672], [5.277, 6.673, 21.884], [0.661, 6.349, 14.589], [5.275, 2.684, 23.462], [8.776, 4.153, 22.074], [8.782, 1.425, 21.879], [0.026, 5.27, 22.367], [1.78, 6.672, 21.884], [7.027, 0.018, 22.366], [0.059, 2.612, 19.908], [3.527, 3.837, 23.895], [3.626, 9.404, 16.644], [7.026, 5.27, 22.367], [3.527, 0.019, 22.373], [10.294, 7.806, 19.161], [2.469, 4.732, 13.992], [8.673, 6.198, 14.541], [3.564, 5.816, 20.137], [3.58, 0.694, 20.278], [1.78, 9.399, 22.075], [8.778, 7.937, 23.464], [6.997, 0.135, 20.215], [3.527, 6.645, 23.839], [0.027, 1.395, 23.839], [5.274, 4.151, 22.073], [2.081, 7.607, 17.565], [7.028, 9.086, 23.892], [7.163, 2.664, 20.102], [5.405, 0.514, 18.058], [1.589, 5.314, 18.233], [8.773, 5.254, 18.304], [2.153, 2.476, 18.285], [9.418, 8.338, 13.313], [7.364, 2.945, 15.18], [3.89, 6.757, 15.829], [0.226, 2.524, 15.514], [0.73, 4.865, 13.552], [7.767, 5.305, 12.0], [2.786, 9.2, 12.204], [3.696, 1.668, 16.958], [6.614, 4.396, 14.402], [2.489, 2.864, 12.092], [3.952, 8.723, 13.346], [9.93, 8.176, 15.936], [2.214, 2.015, 15.128], [0.004, 9.561, 17.552], [2.158, 10.355, 18.19], [6.359, 3.319, 16.574], [10.49, 0.106, 20.071], [7.823, 0.27, 11.696], [7.259, 5.845, 13.597], [5.043, 3.053, 18.705], [0.412, 3.164, 13.814], [2.816, 2.966, 13.786], [6.447, 8.758, 16.307]]}, "structure_after_r2SCAN": {"cell_angstrom": [10.5, 10.5, 29.0], "elements": "O O O O O O O O O Si O O Si Si O Si Si Si O O O O O O O Si O O O O O Si O O O O O O O O O O Si Si Si O Si O O O Si O O O Si Si O O Si Si Si O Si O Si Si O O Si O Si Si O Hf O O Hf Hf Hf O O Hf Hf O O O O Hf O O O O Hf Hf Hf Hf Hf O O O O Hf Hf O O O Hf O Hf O O O Hf Hf O O Hf O O Hf O Hf O O O Hf Hf O O O O O O Hf O O O O O O O O O O O O Ge O Ge Ge O Ge Th O O O O O Th O O O O Ge O O Ge O", "tags": "011011101101010001010010001001110010000111001101111111010001000001001111211122121221111211221111112221122222122211212222221212211111221222121111111111111111111111111111", "positions_angstrom": [[2.528, 2.356, 7.643], [2.574, 8.158, 10.75], [9.625, 0.906, 9.977], [9.384, 2.866, 5.37], [3.887, 2.036, 9.94], [8.901, 2.865, 11.521], [3.562, 4.098, 16.217], [5.701, 1.542, 8.028], [4.772, 0.161, 14.924], [2.427, 8.719, 9.24], [9.777, 0.232, 5.64], [10.353, 5.132, 12.001], [1.121, 2.605, 8.417], [9.685, 7.256, 14.499], [4.651, 5.591, 5.101], [5.046, 5.304, 8.255], [5.757, 1.38, 6.416], [10.244, 9.999, 9.477], [10.267, 6.33, 7.456], [6.881, 1.489, 14.045], [6.161, 8.542, 7.758], [0.676, 4.146, 8.261], [5.268, 0.37, 12.314], [8.3, 8.687, 6.089], [2.06, 7.514, 8.241], [2.782, 2.344, 6.025], [2.622, 0.301, 11.497], [6.246, 7.569, 5.315], [6.214, 5.723, 7.223], [10.087, 9.005, 10.781], [1.333, 9.916, 9.095], [9.018, 4.497, 11.275], [2.756, 3.814, 5.337], [6.211, 10.37, 5.941], [6.347, 1.674, 10.364], [10.495, 1.789, 7.576], [9.468, 9.701, 8.095], [2.093, 6.323, 5.932], [4.251, 1.66, 5.803], [3.892, 9.209, 8.776], [1.333, 2.157, 9.936], [5.957, 9.296, 10.275], [6.706, 8.83, 6.261], [8.045, 3.649, 5.957], [6.299, 0.199, 11.073], [8.607, 2.588, 18.034], [3.29, 5.213, 5.919], [5.84, 6.618, 14.168], [10.036, 0.468, 12.554], [4.964, 6.731, 9.184], [2.609, 1.772, 10.86], [5.469, 3.998, 9.139], [4.486, 2.505, 13.879], [1.224, 9.022, 13.007], [1.117, 7.121, 6.97], [9.061, 1.23, 11.463], [1.428, 1.684, 5.376], [7.371, 4.934, 5.129], [9.78, 4.975, 8.222], [5.33, 1.09, 13.76], [6.162, 5.963, 5.618], [6.855, 2.518, 5.98], [9.676, 9.382, 6.524], [8.59, 4.231, 7.397], [10.389, 1.69, 5.944], [5.263, 8.377, 9.063], [3.717, 4.89, 7.45], [0.492, 8.458, 6.279], [3.02, 8.663, 18.033], [9.18, 4.998, 9.739], [5.323, 2.384, 9.34], [10.266, 9.337, 12.386], [3.397, 8.884, 23.753], [5.208, 5.128, 15.827], [8.378, 10.212, 18.018], [0.021, 0.835, 16.205], [1.648, 2.483, 23.323], [1.648, 7.732, 23.32], [10.356, 3.85, 18.36], [6.9, 6.443, 23.689], [4.637, 8.168, 18.493], [3.397, 5.068, 22.222], [5.148, 7.731, 23.321], [0.588, 3.84, 16.308], [-0.112, 5.222, 20.095], [7.066, 7.656, 19.223], [6.818, 5.204, 20.062], [-0.099, -0.182, 22.222], [8.941, 2.946, 15.294], [2.497, 8.319, 19.602], [-0.104, 3.634, 23.746], [5.146, 9.198, 21.933], [1.585, 1.065, 19.624], [5.314, 1.326, 19.721], [5.203, 6.467, 19.5], [2.092, 5.537, 16.253], [6.904, 3.753, 18.43], [5.714, 5.496, 17.707], [-0.101, 6.444, 23.689], [3.399, 1.194, 23.695], [1.648, 3.947, 21.931], [6.537, 9.25, 18.048], [4.7, 8.481, 15.124], [8.65, 9.202, 21.929], [1.65, 1.221, 21.741], [8.651, 6.473, 21.735], [8.648, 2.481, 23.316], [-0.101, 8.885, 23.747], [8.65, 1.201, 19.542], [6.895, 3.632, 23.742], [5.144, 1.219, 21.735], [6.899, 1.192, 23.686], [8.662, 6.463, 19.593], [1.574, 6.592, 19.534], [5.148, 6.47, 21.737], [0.571, 6.259, 14.525], [5.146, 2.482, 23.316], [8.647, 3.95, 21.928], [8.653, 1.222, 21.733], [-0.103, 5.067, 22.221], [1.65, 6.469, 21.738], [6.898, -0.184, 22.22], [-0.062, 2.423, 19.751], [3.398, 3.635, 23.748], [3.518, 9.208, 16.51], [6.897, 5.067, 22.221], [3.398, -0.183, 22.226], [10.166, 7.615, 19.01], [2.367, 4.65, 13.961], [8.601, 6.064, 14.395], [3.447, 5.638, 19.99], [3.464, 0.511, 20.135], [1.651, 9.196, 21.929], [8.649, 7.734, 23.317], [6.864, -0.059, 20.072], [3.398, 6.442, 23.693], [-0.102, 1.193, 23.692], [5.145, 3.949, 21.926], [1.974, 7.426, 17.423], [6.898, 8.883, 23.746], [7.042, 2.477, 19.972], [5.285, 0.336, 17.934], [1.487, 5.13, 18.11], [8.66, 5.082, 18.144], [2.055, 2.314, 18.17], [9.387, 8.255, 13.236], [7.299, 2.812, 15.076], [3.82, 6.594, 15.709], [0.159, 2.36, 15.379], [0.628, 4.768, 13.502], [7.678, 5.238, 11.881], [2.746, 9.168, 12.176], [3.624, 1.549, 16.84], [6.573, 4.263, 14.289], [2.523, 2.872, 12.029], [3.947, 8.612, 13.233], [9.744, 8.035, 15.866], [2.102, 1.883, 14.993], [-0.089, 9.396, 17.45], [2.07, 10.186, 18.056], [6.258, 3.156, 16.446], [10.377, -0.078, 19.914], [7.796, 0.208, 11.654], [7.162, 5.728, 13.486], [4.921, 2.873, 18.574], [0.318, 3.062, 13.684], [2.765, 2.901, 13.736], [6.368, 8.604, 16.213]]}, "run_times": ["melt and quench of 2 cells with the learned potential PET-MAD, 64 runs (168 atoms): 2,076 to 5,942 s each on 4 vCPUs (AMD EPYC, Intel Xeon).", "r²SCAN relaxation, 127 runs (168 atoms): 163 to 1,431 s each on 16 vCPUs (AMD EPYC, Intel Xeon).", "HSE06 single point, 4 runs (168 atoms): 518 to 877 s each on 16 vCPUs (AMD EPYC, Intel Xeon)."]}